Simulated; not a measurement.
{"formula": "K3TlNp2O9", "space_group": "P-3m1", "property": "relaxed structure and formation energy", "method": {"name": "r²SCAN", "program": "dft", "known_error": "On compounds of Pa to Cm in our tests, with or without rVV10, it missed over 50 measured formation enthalpies by 0.07 to 0.08 eV per atom and 147 volumes by 2.2% on average."}, "notes": ["A learned potential took the relaxation's first steps, and DFT finished it. No distortion of lower symmetry was looked for, except any that an order of spins or orbitals brings, so the crystal may be unstable against one.", "The values with spin–orbit coupling rest on a further run, with no atom moved and the spins started along c. All the others leave it out. With Pa to Cm we haven't tested the coupling's effect on the formation energy against measurement, and it can differ much between functionals and between programs.", "The hull is built from a list of measured and predicted phases of these elements, in the same method. Most of those were relaxed by a learned potential and then loosely by DFT, which in a few left the potential's cell as it was.", "In our tests the cohesive energies of Th to Cm missed by up to 1 eV per atom.", "Without spin–orbit coupling, which lowers free atoms of Tl, Pb, Bi and Po, the cohesive energy is too high.", "A label such as K1 counts that element's sites, in the structure's order.", "The formation energy is relative to bcc K, hcp Tl, α-Np and O₂ molecules.", "Our list of phases has no other structure of this formula, so none was compared.", "A partly filled 5f shell has several states in r²SCAN, and a calculation can end in one that is up to 0.1 eV per atom above the lowest, with another gap and another ranking of the magnetic orders.", "The moments on neptunium are the spins alone, without the orbital moment, which opposes the spin and is usually as large or larger. The real moments on neptunium, and their order, may be quite different, or they may vanish.", "Neptunium has no stable isotope, so this crystal is radioactive.", "With spin–orbit coupling a gap in r²SCAN is usually too narrow, so it needn't be nearer the real one than the gap without.", "r²SCAN can choose the wrong magnetic order, or give one to a crystal that really has none."], "structure": {"cell": {"a": 6.001, "c": 7.379}, "sites": [["K", "1a", 0, 0, 0], ["K", "2d", "1/3", "2/3", 0.3422], ["Tl", "1b", 0, 0, 0.5], ["Np", "2d", "1/3", "2/3", 0.8329], ["O", "3e", 0.5, 0, 0], ["O", "6i", 0.1748, 0.8252, 0.6789]], "relaxed_in": "r²SCAN", "before_relaxation": {"source": "a calculated one from the Alexandria database", "space_group": "P-3m1", "cell": {"a": 6.07, "c": 7.466}, "sites": [["K", "1a", 0, 0, 0], ["K", "2d", "1/3", "2/3", 0.342], ["Tl", "1b", 0, 0, 0.5], ["Np", "2d", "1/3", "2/3", 0.8341], ["O", "3e", 0.5, 0, 0], ["O", "6i", 0.1755, 0.8245, 0.6805]]}}, "values": {"formation_energy_eV_per_atom": -2.439, "energy_above_hull_meV_per_atom": 24, "cohesive_energy_eV_per_atom": 5.03, "band_gap_eV": 1.68, "gap_is_direct": true, "least_direct_gap_eV": 1.68, "density_g_per_cm3": 6.78, "volume_Å3_per_atom": 15.34, "magnetic_order": "antiferromagnetic", "kind_of_order_is_decided_in_this_method": true, "net_moment_μB_per_formula_unit": 0.0, "formation_energy_with_spin_orbit_eV_per_atom": -2.466, "band_gap_with_spin_orbit_eV": 1.47, "dimensions_of_bonding": 3, "is_polar": false, "nearest_neighbours_Å": {"Np–O": 2.0, "Tl–O": 2.25, "K–O": 2.98}, "neighbours": {"K1": "12 O (6 at 2.99 and 6 at 3.00 Å) [KO₁₂ cuboctahedron]", "K2": "12 O (3 at 2.98, 6 at 3.01 and 3 at 3.06 Å) [KO₁₂ cuboctahedron]", "Tl": "6 O at 2.25 Å [TlO₆ octahedron]", "Np": "6 O (3 at 2.00 and 3 at 2.13 Å) [NpO₆ octahedron]", "O1": "2 Np at 2.13 Å (180° apart) and 4 K (2 at 3.00 and 2 at 3.06 Å)", "O2": "1 Np at 2.00 Å, 1 Tl at 2.25 Å and 4 K (1 at 2.98, 1 at 2.99 and 2 at 3.01 Å)"}, "shortest_distances_of_other_pairs_Å": {"K–Np": 3.62, "K–Tl": 3.65}, "lowest_mixture_of_other_formulas": [{"formula": "K2NpO4", "space_group": "I4/mmm", "share_of_atoms": 0.467, "formation_energy_eV_per_atom": -2.722, "structure_is_from": "the Materials Project"}, {"formula": "K2Np2O7", "space_group": "Imma", "share_of_atoms": 0.367, "formation_energy_eV_per_atom": -2.895, "structure_is_from": "Alexandria"}, {"formula": "Tl2O3", "space_group": "Ia-3", "share_of_atoms": 0.167, "formation_energy_eV_per_atom": -0.783, "structure_is_from": "the Materials Project"}], "energy_above_that_mixture_meV_per_atom": 24}, "notes_on_the_results": {"notes": ["Through its 6 O, Tl shares corners with 6 Np. Through its 6 O, Np shares corners with 3 Tl and 3 Np (Np–O–Np 180°). That count leaves out K.", "The band gap is direct, at Γ. The valence bands are as high at K, to within 0.01 eV. r²SCAN puts the filled 5f levels of neptunium too high and the empty ones too low, so the real gap may be much wider than r²SCAN's, as it was by 1.5 to 2 eV in our tests of three dioxides."]}, "run_times": {"relaxation_and_ground_state": ["The learned potential PET-OMat, first guess at the structure, which DFT may not use (15 atoms): 6 s on 4 vCPUs (AMD EPYC).", "r²SCAN single point, 9 runs: from 11 s (15 atoms, 36 k-points, spin-polarised, light settings) to 2.0 min (15 atoms, 144 k-points, spin-polarised) on 4 vCPUs (Intel Xeon), summing to 4.8 min.", "r²SCAN single point, 12 runs (spin-polarised): from 11 s (30 atoms, 24 k-points, light settings) to 48 s (30 atoms, 18 k-points, light settings) on 16 vCPUs, summing to 4.8 min.", "r²SCAN relaxation (15 atoms, 36 k-points, spin-polarised, 7 steps): 54 s on 4 vCPUs (Intel Xeon).", "r²SCAN single point with band energies (15 atoms, 144 k-points, bands at 39 k-points, spin-polarised): 36 s on 16 vCPUs (Intel Xeon).", "r²SCAN single point with band energies, 2 runs (15 atoms, spin-polarised): 28 s (36 k-points, bands at 9 k-points) and 55 s (144 k-points, bands at 7 k-points) on 4 vCPUs (Intel Xeon).", "r²SCAN+SOC single point with band energies, 2 runs (15 atoms, 36 k-points): 58 s (bands at 9 k-points) and 3.5 min (with a search for the band edges over many further k-points) on 16 vCPUs (Intel Xeon).", "Together these used 3.1 vCPU-hours."]}}